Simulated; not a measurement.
{"formula": "La7Co2In3", "space_group": "Cmmm", "property": "plasma frequency and Fermi velocity", "method": {"name": "r²SCAN", "program": "The DFT code and BoltzTraP2 26.3.1", "known_error": "In our tests on 28 metals, its plasma frequencies missed the measured ones by 13% in the median and were mostly too high, most of all in the magnets Fe and FeSn, at 1.7 and 2.6 times the measured."}, "notes": ["BoltzTraP2 interpolated the bands from 272 irreducible k-points. The sums over the Fermi surface are at 300 K, without spin–orbit coupling. The plasma frequency is Drude's, unscreened. All electrons are taken to have one mean free path λ, which isn't calculated. Correlations that make electrons heavier are left out.", "The remaining notes are on the crystal's structure and ground state.", "r²SCAN puts the magnetic metals Cr, Fe and Co too low in energy beside many of their compounds, so one that has been made can seem unstable, most of all where that element is among its competing phases."], "structure": {"cell": {"a": 5.146, "b": 26.375, "c": 5.284}, "sites": [["La", "2a", 0, 0, 0], ["La", "4i", 0, 0.2083, 0], ["La", "4i", 0, 0.3974, 0], ["La", "4j", 0, 0.0969, 0.5], ["Co", "4i", 0, 0.1022, 0], ["In", "2c", 0.5, 0, 0.5], ["In", "4j", 0, 0.2938, 0.5]], "relaxed_in": "r²SCAN", "starting_structure": "a calculated one from the Alexandria database"}, "values": {"plasma_frequency_eV": 2.53, "rms_fermi_velocity_1e5_m_per_s": 3.21, "resistivity_times_mean_free_path_1e-16_ohm_m2": 26.9, "lowest_plasma_frequency_eV": 1.57, "highest_plasma_frequency_eV": 2.95, "resistivity_times_mean_free_path_along_best_axis_1e-16_ohm_m2": 21.2, "resistivity_times_mean_free_path_along_worst_axis_1e-16_ohm_m2": 58.2}, "ground_state": {"method": "r²SCAN", "program": "dft", "energy_above_hull_meV_per_atom": 55, "magnetic_order": "none"}, "notes_on_the_results": {"notes": ["The plasma frequency is 2.95 eV along c, 2.84 along a and 1.57 along b, with a root mean square of 2.53. On their own k-mesh, these sums have 0.71 states per eV and atom at the Fermi level.", "The resistivity times λ is 21.2 × 10⁻¹⁶ Ω m² along a, 21.3 along c and 58.2 along b, with a harmonic mean of 26.9."]}, "run_times": {"this_property": ["r²SCAN single point with band energies, 5 runs (12 atoms, 160 k-points): from 17 s (bands at 50 k-points) to 40 s (bands at 320 k-points) on 16 vCPUs (AMD EPYC), summing to 2.5 min.", "BoltzTraP2, band interpolation and Boltzmann transport, 3 runs (12 atoms, 11 bands): from 2 s (125 irreducible k-points) to 3 s (272 irreducible k-points) on 4 vCPUs (AMD EPYC), summing to 8 s.", "Together these used 40 vCPU-minutes."]}}